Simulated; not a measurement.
{"formula": "Ba2InAlSe5", "space_group": "Cmc2_1", "property": "surface energy and band edges", "of": {"face": "(1 3 0)", "termination": "2 Se, with 2 Se at 0.69 Å beneath it as cut"}, "method": {"name": "r²SCAN+rVV10 on a slab, with HSE06 for the band edges that are marked so", "program": "dft", "known_error": "In our tests on ten faces, ionisation energies were on average 0.4 eV off in HSE06 and 0.8 in r²SCAN, and up to 1.1 and 1.7 too low (MgO), and seven faces' affinities 0.3 and 0.4 eV off on average, and up to 0.9 and 1.2; the surface energy is untested."}, "notes": ["The band edges are the crystal's own, and leave out the face's states in the gap.", "The cut isn't flat, but goes round some atoms.", "The cut breaks 10.8 Ba–Se (3.21 to 3.88 Å), 2.7 In–Se (2.73 to 2.84 Å) and 1.4 Al–Se (2.46 Å) bonds per nm², for the two new faces together.", "The slab is bare and stoichiometric. A learned potential (PET-OMat) chose its cut and starting positions, from which r²SCAN+rVV10 relaxed it, with its middle held. A reconstruction may have been missed.", "The remaining notes are on the crystal's structure and ground state.", "The gap in r²SCAN+rVV10 is typically 20 to 30% too narrow, by our tests."], "caution": "Some of these results are doubtful; see the notes after them.", "structure": {"cell": {"a": 4.104, "b": 19.364, "c": 12.904}, "sites": [["Ba", "4a", 0, 0.1153, 0], ["Ba", "4a", 0, 0.1228, 0.3786], ["In", "4a", 0, 0.2214, 0.659], ["Al", "4a", 0, 0.436, 0.2401], ["Se", "4a", 0, 0.0472, 0.638], ["Se", "4a", 0, 0.2855, 0.0193], ["Se", "4a", 0, 0.3163, 0.2999], ["Se", "4a", 0, 0.3543, 0.6879], ["Se", "4a", 0, 0.4957, 0.3986]], "relaxed_in": "r²SCAN+rVV10", "starting_structure": "a calculated one from the Alexandria database", "slab": {"atoms": 90, "thickness_A": 17.3, "surface_cell": {"a": 11.47, "b": 12.9, "gamma": 90.0}}}, "values": {"surface_energy_J_per_m2": 0.52, "ionisation_energy_eV": 5.6, "electron_affinity_eV": 4.01, "ionisation_energy_hse06_eV": 5.91, "electron_affinity_hse06_eV": 3.87, "gap_at_face_eV": 1.39, "filled_surface_states_above_valence_top_eV": 0.2, "tensile_surface_stress_averaged_over_directions_N_per_m": 0.5, "outer_atoms_move_out_from_slab_middle_A": {"Se": {"least": -0.14, "greatest": 0.22}}}, "ground_state": {"method": "r²SCAN+rVV10", "program": "dft", "energy_above_hull_meV_per_atom": 35, "magnetic_order": "none"}, "notes_on_the_results": {"notes": ["Relaxing moves Se atoms by up to 2.1 Å, so the values are of a face that has rearranged, and may no longer end as it was cut.", "The surface energy isn't converged with thickness: a thinner slab gives 0.59 J/m²."]}, "run_times": {"this_property": ["The learned potential PET-OMat, first guess at the structure, which DFT may not use (18 atoms): 11 s on 4 vCPUs (AMD EPYC).", "The learned potential PET-OMat, screening and relaxations of candidate slabs, 5 runs (at most 128 atoms): from 46 s (1 face) to 5.0 min (14 faces) on 16 vCPUs, summing to 11 min.", "r²SCAN+rVV10 relaxation in a fixed cell, 8 runs (cell with vacuum): from 46 s (36 atoms, 8 k-points, 7 steps) to 4.0 min (108 atoms, 2 k-points, 7 steps) on 16 vCPUs, summing to 16 min.", "r²SCAN+rVV10 single point, 17 runs: from 16 s (36 atoms, 8 k-points, cell with vacuum) to 6.3 min (36 atoms, 84 k-points, cell with vacuum) on 16 vCPUs, summing to 22 min.", "r²SCAN+rVV10 single point, 5 runs: from 21 s (18 atoms, 28 k-points) to 44 s (18 atoms, 48 k-points) on 4 vCPUs (Intel Xeon), summing to 2.8 min.", "r²SCAN+rVV10 single point with band energies, 4 runs (cell with vacuum): from 2.1 min (54 atoms, 21 k-points, bands at 21 k-points) to 20 min (162 atoms, 4 k-points, bands at 9 k-points) on 16 vCPUs, summing to 29 min.", "r²SCAN+rVV10 single point with band energies, 2 runs (18 atoms, 20 k-points, bands at 1 k-point): 23 s each on 4 vCPUs (Intel Xeon).", "HSE06 single point with band energies (18 atoms, 20 k-points, bands at 2 k-points): 43 s on 16 vCPUs (AMD EPYC).", "HSE06 single point, 4 runs (cell with vacuum): from 1.9 min (36 atoms, 3 k-points) to 2.2 min (54 atoms, 2 k-points) on 16 vCPUs, summing to 8.3 min.", "Together these used 23 vCPU-hours.", "These runs were for 6 cuts of its faces together."]}}